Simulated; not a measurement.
{"formula": "La5Ge2Te", "space_group": "I4/mcm", "property": "relaxed structure and formation energy", "method": {"name": "r²SCAN", "program": "dft", "known_error": "On alloys and other crystals with few anions or none in our tests, it missed measured formation enthalpies by 0.05 eV per atom and volumes by 1.5% on average. Its competing phases and elements may have used any of our builds. Put on one zero, their energies agreed within 0.13 meV per atom in nine of ten, but about one magnetic run in fifty ended in another state."}, "notes": ["A learned potential took the relaxation's first steps, and DFT finished it. No distortion of lower symmetry was looked for, except any that an order of spins or orbitals brings, so the crystal may be unstable against one.", "The values with spin–orbit coupling rest on a further run, with no atom moved and the spins started along c. All the others leave it out.", "The hull is built from a list of measured and predicted phases of these elements, in the same method. Most of those were relaxed by a learned potential and then loosely by DFT, which in a few left the potential's cell as it was.", "The states at the Fermi level are averaged over about 0.1 eV.", "A label such as La1 counts that element's sites, in the structure's order.", "The formation energy is relative to double hcp La, diamond Ge and trigonal Te.", "Our list of phases has no other structure of this formula, so none was compared.", "r²SCAN can give a metal moments that are too large, or that the real one lacks, and can choose the wrong order."], "caution": "Some of these results are doubtful; see the notes after them.", "structure": {"cell": {"a": 8.337, "c": 14.279}, "sites": [["La", "4c", 0, 0, 0], ["La", "16l", 0.1527, 0.6527, 0.1397], ["Ge", "8h", 0.3493, 0.8493, 0], ["Te", "4a", 0, 0, 0.25]], "relaxed_in": "r²SCAN", "before_relaxation": {"source": "a calculated one from the Alexandria database", "space_group": "I4/mcm", "cell": {"a": 8.313, "c": 14.079}, "sites": [["La", "4c", 0, 0, 0], ["La", "16l", 0.1507, 0.6507, 0.1403], ["Ge", "8h", 0.3492, 0.8492, 0], ["Te", "4a", 0, 0, 0.25]]}}, "values": {"formation_energy_eV_per_atom": -0.991, "energy_above_hull_meV_per_atom": 66, "cohesive_energy_eV_per_atom": 4.7, "band_gap_eV": 0.0, "states_at_fermi_level_per_eV_per_atom": 0.7, "unenhanced_sommerfeld_coefficient_mJ_per_K2_per_mol_of_atoms": 1.66, "density_g_per_cm3": 6.47, "volume_Å3_per_atom": 31.02, "magnetic_order": "ferromagnetic", "kind_of_order_is_decided_in_this_method": false, "net_moment_μB_per_formula_unit": 2.85, "formation_energy_with_spin_orbit_eV_per_atom": -0.991, "band_gap_with_spin_orbit_eV": 0.0, "states_at_fermi_level_with_spin_orbit_per_eV_per_atom": 0.71, "dimensions_of_bonding": 3, "is_polar": false, "nearest_neighbours_Å": {"La–Ge": 3.06, "La–Te": 3.53}, "neighbours": {"La1": "4 Ge at 3.17 Å, 2 Te at 3.57 Å and 8 La at 3.74 Å", "La2": "3 Ge (1 at 3.06 and 2 at 3.22 Å), 2 Te at 3.53 Å and 7 La at 3.60 to 4.05 Å", "Ge": "8 La (2 at 3.06, 2 at 3.17 and 4 at 3.22 Å)", "Te": "10 La (8 at 3.53 and 2 at 3.57 Å)"}, "shortest_distances_of_other_pairs_Å": {"Ge–Ge": 3.55}, "lowest_mixture_of_other_formulas": [{"formula": "La7Ge3", "space_group": "P6_3mc", "share_of_atoms": 0.625, "formation_energy_eV_per_atom": -0.696, "structure_is_from": "Alexandria"}, {"formula": "La3GeTe2", "space_group": "Fddd", "share_of_atoms": 0.375, "formation_energy_eV_per_atom": -1.659, "structure_is_from": "Alexandria"}], "energy_above_that_mixture_meV_per_atom": 66}, "notes_on_the_results": {"notes": ["Opposed spins lay about as low or lower in the rougher runs, and that order may not have been relaxed in the structure by which parallel spins then gained, so the kind of order isn't decided.", "The relaxed crystal is itself among the listed phases, one from Alexandria.", "A distortion to a lower symmetry shifts atoms by up to 0.04 Å, which is averaged out in the structure that is given."]}, "run_times": {"relaxation_and_ground_state": ["The learned potential PET-MAD, first guess at the structure, which DFT may not use (16 atoms): 14 s on 4 vCPUs (AMD EPYC).", "r²SCAN single point, 2 runs (16 atoms): 11 s (5×5×5 k-mesh, light settings) and 26 s (3×3×3 k-mesh, spin-polarised) on 4 vCPUs (AMD EPYC).", "r²SCAN single point, 15 runs (spin-polarised): from 24 s (16 atoms, 5×5×5 k-mesh, light settings) to 4.0 min (64 atoms, 32 k-points, light settings) on 16 vCPUs, summing to 23 min.", "r²SCAN relaxation, 11 runs (spin-polarised): from 48 s (16 atoms, 75 k-points, 5 steps) to 9.8 min (64 atoms, 24 k-points, 8 steps) on 16 vCPUs, summing to 62 min.", "r²SCAN single point with band energies (32 atoms, 108 k-points, bands at 70 k-points, spin-polarised): 6.2 min on 16 vCPUs (AMD EPYC).", "r²SCAN single point with density of states (32 atoms, 36 k-points, 288-point k-mesh for the density of states, spin-polarised): 3.3 min on 16 vCPUs (AMD EPYC).", "r²SCAN+SOC single point with density of states (32 atoms, 36 k-points, 288-point k-mesh for the density of states): 15 min on 16 vCPUs (AMD EPYC).", "Together these used 30 vCPU-hours."]}}